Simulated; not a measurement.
{"material": "amorphous Sb₁₈Te₄₈.₄Se₃₃.₆", "family": "chalcogenide glasses", "design": {"Ge": 0, "As": 0, "Sb": 18, "Si": 0, "Ga": 0, "chalcogens": {"Te": 59, "Se": 41}}, "nominal_atomic_percent": {"Sb": 18, "Te": 48.38, "Se": 33.62}, "method": "One small cell of this glass, which a learned potential quenched from the melt. r²SCAN-D3 in the DFT code relaxed the atoms without spin, in a cell whose volume the potential had set, and HSE06 was run on the result. A gap lies between a cell's highest filled and lowest empty levels at Γ. The gap without tail states leaves about four orbitals per hundred atoms out of each band. The formation energy is from the elements' crystals, with no correction. The quench is many orders of magnitude faster than any real melt's, and the glass has no hydrogen or pores, so a deposited film may be denser or lighter. This composition may crystallise or unmix when it is really melted. In tests r²SCAN-D3 lowered the potential's resting cells by 20 to 75 meV/atom, so the potential's structures are approximate. No glass with Sb and without Ge was compared with measurements. In such selenides this potential has given Sb four Se at 2.72 Å, where measured Ge–Ga–Sb–Se glasses have three at 2.58 Å, so this network may be its artefact.", "check_against_measurements": "None of these values has been checked against measurements.", "atoms_in_the_cell": {"Sb": 14, "Se": 26, "Te": 38}, "shows_crystalline_order": false, "formation_energy_ev_per_atom": -0.008, "r2scan_gap_ev": 0.526, "r2scan_gap_without_tail_states_ev": 1.061, "hse06_gap_ev": 0.742, "hse06_gap_without_tail_states_ev": 1.39, "relaxation": {"converged": true, "steps": 46, "energy_change_ev": -4.131, "largest_force_left_ev_per_angstrom": 0.045}, "structure_from_the_learned_potential": {"cubic_cell_side_angstrom": 13.745, "positions_angstrom": {"Sb": [[1.607, 0.871, 5.563], [11.405, 6.905, 5.125], [6.624, 12.717, 11.276], [5.397, 2.682, 11.42], [10.452, 4.697, 8.925], [13.436, 2.1, 8.882], [13.651, 8.657, 1.973], [7.724, 9.021, 11.055], [7.202, 3.373, 7.314], [11.196, 10.096, 10.258], [3.344, 2.963, 2.986], [9.991, 9.617, 2.852], [1.078, 11.54, 7.847], [0.404, 4.347, 4.151]], "Se": [[12.037, 9.408, 4.49], [8.732, 11.072, 9.811], [0.146, 4.698, 8.352], [2.863, 7.426, 13.417], [7.906, 4.86, 9.492], [2.021, 5.118, 2.254], [6.023, 11.178, 13.489], [2.74, 3.636, 5.491], [6.096, 5.266, 5.853], [13.053, 1.846, 6.307], [7.348, 0.644, 9.041], [0.663, 12.107, 5.365], [9.89, 0.192, 5.512], [1.224, 1.395, 2.96], [10.684, 12.112, 2.278], [3.535, 3.762, 12.88], [11.294, 8.526, 0.878], [0.238, 6.61, 5.441], [10.869, 2.244, 9.66], [10.047, 7.897, 11.256], [8.066, 10.028, 13.456], [10.608, 7.897, 7.597], [0.586, 7.903, 13.206], [13.716, 9.168, 7.582], [4.413, 0.308, 11.817], [11.38, 11.428, 12.509]], "Te": [[1.588, 11.558, 11.456], [13.318, 3.383, 13.482], [4.795, 6.71, 9.877], [2.657, 11.459, 0.305], [5.836, 7.001, 1.009], [9.163, 4.279, 13.399], [7.019, 5.818, 12.461], [6.139, 1.402, 5.246], [0.239, 8.428, 10.037], [0.743, 5.612, 10.61], [2.693, 0.878, 8.581], [11.667, 5.236, 2.416], [8.628, 0.337, 12.944], [8.113, 8.032, 7.186], [7.948, 6.585, 2.729], [3.928, 9.521, 6.631], [3.238, 7.035, 7.614], [9.86, 3.882, 6.23], [8.667, 13.255, 3.347], [4.976, 10.932, 9.347], [10.212, 11.74, 6.712], [13.164, 13.256, 12.025], [5.937, 13.129, 7.377], [4.758, 9.818, 2.629], [1.822, 1.836, 12.626], [2.825, 8.586, 4.112], [12.322, 12.681, 8.746], [4.066, 3.277, 8.869], [6.743, 4.122, 3.655], [7.066, 2.058, 0.656], [4.646, 12.324, 3.991], [0.298, 11.459, 1.703], [11.71, 1.377, 0.767], [3.887, 8.899, 11.344], [10.702, 2.722, 3.057], [11.493, 5.435, 12.21], [4.889, 0.17, 1.727], [7.944, 10.264, 5.577]]}}, "structure_relaxed_by_dft": {"cubic_cell_side_angstrom": 13.745, "positions_angstrom": {"Sb": [[1.917, 0.933, 5.298], [10.484, 6.109, 5.441], [6.582, 12.602, 11.14], [5.445, 2.704, 11.55], [10.938, 4.603, 9.323], [0.415, 2.152, 9.116], [13.489, 8.949, 2.704], [7.79, 8.632, 10.758], [7.256, 3.508, 7.119], [11.165, 10.282, 10.208], [3.101, 3.652, 2.812], [9.809, 9.438, 2.465], [0.428, 12.089, 7.963], [0.219, 4.332, 4.509]], "Se": [[11.504, 9.166, 4.43], [8.634, 10.828, 9.458], [0.496, 4.712, 8.699], [3.18, 7.555, 13.468], [8.566, 4.106, 10.324], [1.479, 5.653, 2.501], [6.065, 11.138, 13.383], [2.761, 3.958, 5.388], [6.942, 5.49, 5.413], [13.514, 1.937, 6.499], [7.41, 0.822, 9.039], [0.729, 12.232, 5.342], [9.987, 13.383, 5.619], [1.216, 1.738, 2.789], [10.449, 11.96, 2.127], [3.486, 3.872, 12.812], [11.705, 8.432, 0.941], [13.038, 6.379, 5.914], [11.714, 2.223, 10.065], [10.258, 8.035, 11.356], [8.012, 9.803, 13.1], [9.919, 7.489, 7.613], [0.876, 8.115, 13.184], [13.74, 9.603, 7.872], [4.413, 0.325, 11.726], [11.125, 11.435, 12.545]], "Te": [[1.384, 11.885, 11.33], [13.411, 3.542, 0.062], [4.619, 6.599, 9.533], [2.313, 11.379, 0.602], [5.862, 6.838, 1.341], [8.914, 4.711, 12.951], [6.449, 6.038, 12.486], [6.3, 1.635, 5.219], [0.611, 9.146, 10.622], [0.787, 6.044, 10.931], [3.448, 0.586, 8.343], [11.373, 4.733, 2.336], [8.44, 0.09, 13.446], [7.407, 8.149, 7.225], [8.619, 6.08, 2.012], [4.326, 9.329, 6.473], [2.786, 7.413, 7.701], [10.198, 3.415, 6.623], [8.531, 12.876, 3.579], [4.814, 11.081, 9.295], [10.211, 11.086, 6.776], [12.886, 13.261, 12.351], [6.008, 13.284, 7.426], [5.53, 10.026, 2.611], [1.571, 2.206, 12.259], [3.855, 8.261, 3.869], [11.459, 13.004, 8.525], [4.128, 3.173, 8.877], [7.455, 3.857, 3.432], [6.638, 1.867, 0.858], [4.594, 12.601, 3.624], [0.185, 11.831, 2.172], [10.785, 1.763, 13.397], [4.314, 8.698, 11.436], [10.709, 2.069, 2.435], [12.048, 5.478, 12.194], [4.416, 13.735, 1.063], [7.746, 10.161, 5.282]]}}, "run_times": ["a learned potential's quench at 0.5 K/ps in LAMMPS, 4 melts to a run, 4 runs (399 to 401 atoms): 4,435 to 6,741 s each on 4 vCPUs (AMD EPYC).", "a learned potential's quench of 6 small cells in LAMMPS (80 atoms): 266 s on 4 vCPUs (AMD EPYC).", "r²SCAN-D3 relaxation, 6 runs (77 to 80 atoms): 111 to 941 s each on 16 vCPUs (AMD EPYC, Intel Xeon).", "r²SCAN-D3 single point, 6 runs (77 to 80 atoms): 8 to 38 s each on 16 vCPUs (AMD EPYC, Intel Xeon).", "HSE06 single point, 6 runs (77 to 80 atoms): 30 to 93 s each on 16 vCPUs (AMD EPYC, Intel Xeon)."]}